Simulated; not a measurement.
{"formula": "NiPtSi", "space_group": "Pnma", "property": "band gap", "method": {"name": "HSE06, without phonons or spin–orbit coupling", "program": "dft", "known_error": "In our tests HSE06 closed several narrow gaps, of up to 0.3 eV, and an optical one of 0.75 eV. A zero can also be false where the real crystal has a lower symmetry."}, "structure": {"cell": {"a": 7.881, "b": 3.907, "c": 5.402}, "sites": [["Ni", "4c", 0.1261, 0.25, 0.0078], ["Pt", "4c", 0.1298, 0.25, 0.5081], ["Si", "4c", 0.3803, 0.25, 0.2672]], "relaxed_in": "r²SCAN", "starting_structure": "a calculated one from the Alexandria database"}, "values": {"band_gap_eV": 0.0, "band_gap_with_spin_orbit_eV": null}, "measured": ["Measured on NiPtSi (P-62m): band gap 0 eV (metallic, no gap)."], "ground_state": {"method": "r²SCAN", "program": "dft", "energy_above_hull_meV_per_atom": 63, "band_gap_eV": 0.0, "band_gap_with_spin_orbit_eV": 0.0, "magnetic_order": "none"}, "notes_on_the_results": {"notes": ["HSE06 with spin–orbit coupling wasn't run, since so plain a metal would have no gap with it either.", "The remaining notes are on the crystal's structure and ground state.", "The crystal lies 63 meV per atom above another structure of this formula, one from OQMD in space group P4/nmm."]}, "run_times": {"this_property": ["HSE06 single point with band energies (12 atoms, 108 k-points, bands at 11 k-points): 26 s on 16 vCPUs (AMD EPYC)."]}}